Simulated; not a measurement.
{"formula": "Sr2MgTeO6", "space_group": "C2/m", "property": "surface energy and band edges", "of": {"face": "(0 0 1)", "termination": "half a plane of Mg, with O at 0.98 Å beneath it as cut"}, "method": {"name": "r²SCAN on a slab, with HSE06 for the band edges that are marked so", "program": "dft", "known_error": "In our tests on ten faces, ionisation energies were on average 0.4 eV off in HSE06 and 0.8 in r²SCAN, and up to 1.1 and 1.7 too low (MgO), and seven faces' affinities 0.3 and 0.4 eV off on average, and up to 0.9 and 1.2; the surface energy is untested."}, "notes": ["The band edges are the crystal's own, and leave out the face's states in the gap.", "The cut leaves half of one plane on each side, and a face that ends in a whole plane can have very different values.", "The cut breaks 22.1 Sr–O (2.57 to 2.95 Å) and 11.1 Mg–O (2.06 to 2.07 Å) bonds per nm², for the two new faces together.", "The slab is bare and stoichiometric. A learned potential (PET-OMat) chose its cut and starting positions, from which r²SCAN relaxed it, with its middle held. A reconstruction may have been missed.", "The values leave out spin–orbit coupling.", "The remaining notes are on the crystal's structure and ground state.", "The gap in r²SCAN is typically 20 to 30% too narrow, by our tests."], "caution": "Some of these results are doubtful; see the notes after them.", "values": {"surface_energy_J_per_m2": 1.4, "ionisation_energy_eV": 4.59, "electron_affinity_eV": 1.06, "ionisation_energy_hse06_eV": 5.34, "electron_affinity_hse06_eV": 0.76, "gap_at_face_eV": 2.99, "filled_surface_states_above_valence_top_eV": 0.14, "empty_surface_states_below_conduction_bottom_eV": 0.4, "tensile_surface_stress_averaged_over_directions_N_per_m": -1.2, "outer_atoms_move_out_from_slab_middle_A": {"Mg": -0.5}}, "structure": {"cell": {"a": 9.694, "b": 5.596, "c": 5.63, "beta": 125.43}, "sites": [["Sr", "4i", 0.2499, 0, 0.7481], ["Mg", "2a", 0, 0, 0], ["Te", "2d", 0, 0.5, 0.5], ["O", "4i", 0.2594, 0, 0.2133], ["O", "8j", 0.024, 0.2584, 0.2842]], "relaxed_in": "r²SCAN", "starting_structure": "a calculated one from the Materials Project", "slab": {"atoms": 100, "thickness_A": 22.9, "surface_cell": {"a": 5.6, "b": 9.69, "gamma": 90.0}}}, "ground_state": {"method": "r²SCAN", "program": "dft", "energy_above_hull_meV_per_atom": 0, "magnetic_order": "none"}, "notes_on_the_results": {"notes": ["The lowest of the face's empty states lies only 1.46 eV under the vacuum level, and so may reach well outside the face."]}, "run_times": {"this_property": ["The learned potential PET-OMat, first guess at the structure, which DFT may not use (10 atoms): 14 s on 4 vCPUs (AMD EPYC).", "The learned potential PET-OMat, screening and relaxations of candidate slabs, 4 runs (at most 128 atoms): from 88 s (1 face) to 9.6 min (12 faces) on 16 vCPUs (AMD EPYC), summing to 15 min.", "r²SCAN relaxation in a fixed cell, 6 runs (cell with vacuum): from 24 s (40 atoms, 9 k-points, 9 steps) to 57 s (100 atoms, 6 k-points, 7 steps) on 16 vCPUs (AMD EPYC), summing to 3.7 min.", "r²SCAN single point, 11 runs: from 9 s (20 atoms, 72 k-points) to 55 s (100 atoms, 12 k-points, cell with vacuum) on 16 vCPUs (AMD EPYC), summing to 4.6 min.", "r²SCAN single point (10 atoms, 108 k-points): 14 s on 4 vCPUs (AMD EPYC).", "r²SCAN single point with band energies, 3 runs (12 k-points, cell with vacuum): from 76 s (60 atoms, bands at 29 k-points) to 2.4 min (100 atoms, bands at 22 k-points) on 16 vCPUs (AMD EPYC), summing to 5.6 min.", "r²SCAN single point with band energies, 2 runs (10 atoms, bands at 1 k-point): 6 s (48 k-points) and 9 s (60 k-points) on 4 vCPUs (AMD EPYC).", "HSE06 single point with band energies (10 atoms, 48 k-points, bands at 2 k-points): 16 s on 16 vCPUs (AMD EPYC).", "HSE06 single point, 3 runs (6 k-points, cell with vacuum): from 7.2 min (40 atoms) to 40 min (60 atoms) on 16 vCPUs (AMD EPYC), summing to 81 min.", "Together these used 30 vCPU-hours.", "These runs were for 3 cuts of its faces together."]}}